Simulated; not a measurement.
{"formula": "TeO2", "space_group": "P4_12_12", "property": "the band gap in LAK, TASK, mTASK or HLE17, semilocal stand-ins for a hybrid", "method": {"name": "a meta-GGA made for gaps, starting from the crystal as relaxed in r²SCAN", "program": "VASP 6.6.1", "settings": {"functional": "mTASK"}, "run_in": "mTASK", "in_general": "Each meta-GGA is self-consistent on the ground state's structure and magnetic order, without spin–orbit coupling. In our tests against measured gaps, mean errors for s–p semiconductors and wide-gap insulators were: TASK +0.1 and −0.5 eV, mTASK +0.4 and +0.5, LAK −0.2 and −2.4, HLE17 −0.3 and −1.7, and r²SCAN −0.6 and −2.5. All were low for oxides with empty d shells, and TASK averaged −0.7 in oxides and fluorides. VASP gives the levels, and our own scripts find the band edges. Any check in GPAW calls Libxc through a wrapper of our own for LAK and HLE17, and makes some of its PAW files afresh."}, "structure": {"cell": {"a": 4.845, "c": 7.7}, "sites": [["Te", "4a", 0.0299, 0.0299, 0], ["O", "8b", 0.1392, 0.2618, 0.1841]], "relaxed_in": "r²SCAN", "starting_structure": "a measured one from the Crystallography Open Database"}, "values": {"band_gap_in_mTASK_in_eV": 4.17, "excess_of_the_least_direct_gap_over_the_band_gap_in_mTASK_in_eV": 0.06}, "notes_on_the_results": {"notes": ["Band gap in mTASK, by VASP, on the structure that r²SCAN gave: 4.17 eV, indirect, from a point near k = (0.33, 0, 0) to a point near k = (0.25, 0.25, 0). The least direct gap is 4.23 eV, at a point near k = (0.24, 0.24, 0). Here k is in the reciprocal axes of the conventional cell.", "Band gap in r²SCAN itself, by our DFT code in the ground state: 3.43 eV, indirect, from a point near k = (0.33, 0, 0) to a point near k = (0.24, 0.24, 0)."]}, "run_times": {"this_calculation": ["VASP, mTASK ground state and band-edge search (12 atoms, 75 k-points): 86 s on 16 vCPUs (Intel Xeon)."]}}